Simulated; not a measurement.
{"formula": "LiIn2TiCl6", "space_group": "P-1", "property": "electric field gradients and quadrupole couplings", "method": {"name": "r²SCAN+U (U = 1.4 eV on Ti)", "program": "dft", "known_error": "In our tests on 74 crystals, none a known magnet or with a U, 83 quadrupole couplings lay typically 10% from the measured ones, but small ones can be far off, and in four salts with nearly degenerate d orbitals Fe's Mössbauer splittings were mostly 1.6 to 3 times too large."}, "notes": ["The gradients are for atoms at rest. Vzz is the tensor's principal value of largest size. A coupling is the size of eQVzz/h, for the isotope's tabulated quadrupole moment Q (Stone, IAEA, INDC(NDS)-0833, 2021). A site's number counts its element's sites in the structure's order.", "Spin–orbit coupling is left out, which can move the gradients at and beside In. In our tests it moved some heavy elements' by next to nothing, and Bi's in Bi₂Se₃ by over half.", "The gradients are those of the magnetic state, whose order, uneven filling of the orbitals or slight distortion can give a site a gradient or an asymmetry that the structure's symmetry forbids. Where it makes a site's atoms differ, the largest is given. An NQR line leaves out the hyperfine field of that order, which would split it.", "The remaining notes are on the crystal's structure and ground state.", "In our tests on five chlorides and bromides, the gap in r²SCAN with a U was up to 1.5 eV too narrow.", "r²SCAN+U can choose the wrong magnetic order, or give one to a crystal that really has none.", "A U can give moments to a compound with one d electron that really has none, as it does the metal SrVO₃, and VO₂, whose ions really pair.", "With a U, an order of the d orbitals can distort a crystal far more than it really does."], "caution": "The crystal's structure or ground state is in some doubt; see the notes after the results.", "structure": {"cell": {"a": 6.924, "b": 6.939, "c": 7.055, "alpha": 118.89, "beta": 119.22, "gamma": 90.62}, "sites": [["Li", "1a", 0, 0, 0], ["In", "2i", 0.2528, 0.7641, 0.5168], ["Ti", "1e", 0.5, 0.5, 0], ["Cl", "2i", 0.2274, 0.3055, 0.0176], ["Cl", "2i", 0.245, 0.2474, 0.5177], ["Cl", "2i", 0.2946, 0.7873, 0.9995]], "relaxed_in": "r²SCAN+U (U = 1.4 eV on Ti)", "starting_structure": "a calculated one from the Alexandria database"}, "values": {"sites": {"Li": {"Vzz_1e21_V_per_m2": -0.029, "asymmetry": 0.52, "isotope": "7Li", "quadrupole_coupling_size_MHz": 0.028, "highest_NQR_line_MHz": 0.015}, "In": {"Vzz_1e21_V_per_m2": 1.32, "asymmetry": 0.68, "isotope": "115In", "quadrupole_coupling_size_MHz": 24.7, "highest_NQR_line_MHz": 3.96}, "Ti": {"Vzz_1e21_V_per_m2": 7.51, "asymmetry": 0.06, "isotope": "49Ti", "quadrupole_coupling_size_MHz": 44.8, "highest_NQR_line_MHz": 9.61}, "Cl1": {"Vzz_1e21_V_per_m2": 7.08, "asymmetry": 0.11, "Vzz_axis": "towards a neighbouring Ti", "isotope": "35Cl", "quadrupole_coupling_size_MHz": 14.0, "highest_NQR_line_MHz": 7.0}, "Cl2": {"Vzz_1e21_V_per_m2": 6.72, "asymmetry": 0.29, "Vzz_axis": "along its bonds to Li and Ti", "isotope": "35Cl", "quadrupole_coupling_size_MHz": 13.3, "highest_NQR_line_MHz": 6.73}, "Cl3": {"Vzz_1e21_V_per_m2": 6.77, "asymmetry": 0.18, "Vzz_axis": "towards a neighbouring Ti", "isotope": "35Cl", "quadrupole_coupling_size_MHz": 13.4, "highest_NQR_line_MHz": 6.72}}}, "ground_state": {"method": "r²SCAN+U", "program": "dft", "energy_above_hull_meV_per_atom": 2, "magnetic_order": "antiferromagnetic"}, "notes_on_the_results": {"notes": ["By Löwdin's projections, Cl1's p orbital along the axis of Vzz holds 1.78 electrons, and the two across it 1.86 each on average; Cl2's p orbital along the axis of Vzz holds 1.79 electrons, and the two across it 1.87 each on average; Cl3's p orbital along the axis of Vzz holds 1.79 electrons, and the two across it 1.87 each on average. These counts move charge from anions to cations, so they compare only between sites with like neighbours, and to about 0.03 electron. In our tests an imbalance of under 0.2 electron followed the gradient poorly.", "The remaining notes are on the crystal's structure and ground state.", "The crystal's relaxation began in space group R-3 with 10 atoms in the primitive cell, and didn't keep that symmetry.", "The electrons with a U may settle in several states, and this is the lowest that a search found in this cell."]}, "run_times": {"this_property": ["r²SCAN+U single point with electric field gradients (20 atoms, 90 k-points, spin-polarised): 21 s on 16 vCPUs (AMD EPYC).", "r²SCAN+U single point (20 atoms, 90 k-points, spin-polarised): 51 s on 16 vCPUs (Intel Xeon).", "Together these used 19 vCPU-minutes."]}}